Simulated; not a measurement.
{"step": "OCHNCHO* → CHNCHO* + O*", "face": "Cu(111)", "about": "Part of a network of reactions for the thermal atomic layer deposition of Cu on itself. The slab was cut from the crystal at rev-vdW-DF2's lattice (a = 3.608 Å), and is 6.2 Å thick, with its lowest 50% of atoms held. In rev-vdW-DF2's tests of this slab with Cl, CO and an adatom, a finer k-mesh than the energies' moved an energy of adsorption by up to 0.02 eV (1.4%), a wider cell (where the site was the same) by 0.03 eV (2.2%), and more held layers by 0.04 eV (3.0%), where the percentages are of those energies' mean size.", "method": "Plane-wave PAW DFT in our DFT code. rev-vdW-DF2 made the structures and vibrations, from starts that learned potentials proposed, and r²SCAN+rVV10, optB88-vdW and RPBE are single points on those structures. optB88-vdW is close kin to rev-vdW-DF2, so their agreement shows little, and RPBE has no dispersion, so it binds large fragments too weakly. A star marks what is adsorbed. Each fragment is alone in its cell on a clean face, where a film that grows is crowded and rough. Energies are electronic, with no zero-point energy unless they say so. The slab is Cu64, with its lowest 32 atoms held, in a cell of 0.90 nm² by 22.5 Å, with a dipole correction. Its k-mesh is 2×2 shifted for structures and 4×4 shifted for energies, which are extrapolated from a Gaussian smearing of 0.2 eV. Each energy had a search for lower electronic states. rev-vdW-DF2's also tested for a magnet, and the other methods have spin only where it found one. Wavenumbers are with the slab held still, so by the reduced mass the stretch of a bond to one of its atoms is too low, by up to about half where that atom is much the lighter. Reactants and products are each at their lowest found, and apart, from runs that aren't among those timed here. Atoms count as bonded within 1.22 times the sum of their covalent radii plus 0.1 Å, and hollows of different stacking aren't told apart.", "search": "The learned potential PET-MAD began 18 scans and 40 guesses with the bonds half made, and refined the lowest, which it also tried at 24 other places. Another learned potential climbed from 32 copies of the lowest tops. DFT tried 4 of the lowest paths, and a lower one may exist. Moves between sites and conformers are taken to be faster than the step. One calculator jumped between all these structures, which is the likely cause of any warning on its trajectory's energy.", "known_errors": ["Against 15 barriers of small molecules on Ru, Rh, Ir and NiAl, derived from measurements (three are those of functionals that match molecular beams, one of them RPBE), the mean absolute error was 0.41 eV (46% of the mean size) in rev-vdW-DF2, 0.50 (55%) in r²SCAN+rVV10, 0.35 (39%) in optB88-vdW and 0.16 (18%) in RPBE. On average rev-vdW-DF2 put the 7 from the gas 0.56 eV (77%) too low, the 5 splittings on the surface 0.29 eV (31%) too low and the 3 recombinations 0.28 eV (22%) too high. In rev-vdW-DF2, 29 differences between them of over 0.2 eV (0.87 on average) were 58% off, and 86% had the right sign. So rev-vdW-DF2 missed our pass mark (0.2 eV and 25%, with differences under 50% off and 85% right in sign). RPBE met it. Trends between faces are barely tested. No measured case had a halogen, a precursor or a large ligand, or was on Mo or a silicide.", "A random 162 steps were searched again on PET-MAD alone, about three times as hard and from another seed. In rev-vdW-DF2 its top was over 0.1 eV lower (about 14% of a typical barrier) in 24, and that much higher in 11. Only 10 of the lower ones were converged saddles that lead to the products, and those were at most 0.5 eV lower.", "As a test of the program alone, VASP made r²SCAN+rVV10 single points on the same structures for 1099 steps of smaller fragments without spin. Its barriers differed from our DFT code's by a mean 0.004 eV (0.6% of their mean size), and by at most 0.03."], "outcome": "The top is a saddle that was converged on DFT's forces, with a negative curvature along its mode. DFT relaxations from its two sides gave the structures before and after it. Those could stop at 0.05 eV/Å, so either may be a shelf and no true minimum.", "top_above_the_reactants_eV": {"rev-vdW-DF2": 2.29, "r²SCAN+rVV10": 2.29, "optB88-vdW": 2.31, "RPBE": 2.44, "range": "0.15 eV, 6% of their mean size (0.02 eV without RPBE)"}, "reaction_energy_eV": {"rev-vdW-DF2": 1.89, "r²SCAN+rVV10": 1.69, "optB88-vdW": 1.93, "RPBE": 2.2, "range": "0.51 eV, 26% of their mean size (0.24 eV without RPBE)", "signs": "agree"}, "rates": {"about": "By transition-state theory, at kT/h over the highest in free energy of the top and the two sides, with no tunnelling, diffusion or count of equivalent paths. Where two fragments meet, a constant is per site, and is to be multiplied by both coverages. The adsorbate's atoms vibrate harmonically on a rigid slab, with imaginary modes and those under 50 cm⁻¹ raised to that, which understates the entropy of what is loosely bound.", "°C": [200, 300, 400], "forward": {"rev-vdW-DF2_zero_point_change_to_the_top_eV": -0.11, "rev-vdW-DF2_prefactor_over_the_top_at_300_°C_per_s": "6.4e+12", "log10_rate_constant_per_s": {"rev-vdW-DF2": [-10.5, -6.4, -3.5], "r²SCAN+rVV10": [-10.5, -6.4, -3.5], "optB88-vdW": [-10.7, -6.5, -3.6], "RPBE": [-12.1, -7.7, -4.6], "range": [1.6, 1.3, 1.1], "range_without_RPBE": [0.2, 0.1, 0.1]}}, "backward": {"rev-vdW-DF2_zero_point_change_to_the_top_eV": 0.0, "rev-vdW-DF2_prefactor_over_the_top_at_300_°C_per_s": "1.2e+13", "log10_rate_constant_per_s": {"rev-vdW-DF2": [8.8, 9.5, 10.1], "r²SCAN+rVV10": [6.6, 7.8, 8.6], "optB88-vdW": [9.1, 9.8, 10.3], "RPBE": [10.5, 10.9, 11.3], "range": [3.9, 3.1, 2.7], "range_without_RPBE": [2.5, 2.0, 1.7]}}}, "in_rev-vdW-DF2": {"apart": {"OCHNCHO*": "O to 1 Cu (×2); N to 1 Cu", "CHNCHO*": "C to 2 Cu; N to 2 Cu; O to 1 Cu", "O*": "O to 3 Cu"}, "along_the_path": {"before": {"eV_against_the_top_on_the_structures_mesh": -2.4, "parting_O1–C2_Å": 1.24, "bonded": "O to 1 Cu (×2); N to 1 Cu"}, "top": {"eV_against_the_top_on_the_structures_mesh": 0.0, "parting_O1–C2_Å": 2.03, "bonded": "O to 3 Cu; C to 1 Cu; N to 1 Cu"}, "after": {"eV_against_the_top_on_the_structures_mesh": -0.39, "parting_O1–C2_Å": 3.01, "bonded": "O to 3 Cu; C to 2 Cu; N to 1 Cu"}}, "at_the_top": {"bonds_to_the_slab_Å": {"O1–Cu(s)": [1.92, 1.94, 2.03], "C2–Cu(s)": [1.94], "N4–Cu(s)": [1.95]}, "own_bonds_Å": {"C2–H3": 1.1, "C2–N4": 1.32, "N4–C5": 1.39, "C5–H6": 1.11, "C5–O7": 1.22}, "bader_charge_e": -1.27, "bader_charges_e": {"O1": -0.91, "C2": 0.47, "H3": 0.08, "N4": -1.2, "C5": 1.34, "H6": 0.05, "O7": -1.11}, "work_function_eV": {"clean": 5.02, "with_it": 4.83}, "d_band_centre_of_the_bonded_atoms_when_clean_eV": -2.44, "largest_move_of_a_slab_atom_Å": 0.19, "wavenumbers_cm-1": "238i 43 83 155 200 245 285 347 377 414 549 654 819 955 1069 1162 1310 1354 1646 2844 2988", "structure_Å": "O1 0.00 0.00 1.26; C2 -1.91 0.32 1.85; H3 -1.68 0.82 2.79; N4 -2.49 -0.87 1.83; C5 -2.76 -1.65 2.94; H6 -2.47 -1.19 3.92; O7 -3.28 -2.75 2.87; Cu(s) 0.00 -1.47 0.03; Cu(s) -1.36 0.98 0.11; Cu(s) 1.29 0.89 0.11; Cu(s) -2.64 -1.46 -0.02"}}, "run_times": ["a search for a fragment's poses with the learned potential PET-MAD (71 atoms): 1,017 s on 16 vCPUs (Intel Xeon).", "a search for a step's saddles with the learned potential PET-MAD (71 atoms): 637 s on 16 vCPUs (Intel Xeon).", "rev-vdW-DF2 search for a saddle and its ends in our DFT code, with the learned potential PET-MAD choosing the steps, 2 runs (71 atoms): 490 to 998 s each on 16 vCPUs (AMD EPYC, Intel Xeon).", "rev-vdW-DF2 relaxation of a slab in our DFT code (64 atoms): 33 s on 16 vCPUs (AMD EPYC).", "rev-vdW-DF2 single point on a slab in our DFT code, with a search for lower electronic states, 3 runs (64 to 71 atoms): 61 to 398 s each on 16 vCPUs (AMD EPYC, Intel Xeon).", "r²SCAN+rVV10 single point on a slab in our DFT code, with a search for lower electronic states, 2 runs (64 to 71 atoms): 156 to 246 s each on 16 vCPUs (AMD EPYC).", "optB88-vdW single point on a slab in our DFT code, with a search for lower electronic states, 2 runs (64 to 71 atoms): 51 to 136 s each on 16 vCPUs (AMD EPYC, Intel Xeon).", "RPBE single point on a slab in our DFT code, with a search for lower electronic states, 2 runs (64 to 71 atoms): 42 to 122 s each on 16 vCPUs (AMD EPYC, Intel Xeon).", "searches for saddles and their ends with a learned potential, and not DFT (71 atoms): 26 s on one shared H100.", "rev-vdW-DF2 force constants of an adsorbate by finite differences in our DFT code, 2 runs (71 atoms): 397 to 424 s each on 16 vCPUs (Intel Xeon)."]}